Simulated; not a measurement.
{"formula": "SrFe2(SeO3)4", "space_group": "P2/m", "property": "electronic permittivity and Born charges", "method": {"name": "HSE06 perturbation theory, with the ions held, on the structure from r²SCAN+U (U = 2.5 eV on Fe), in its magnetic order and averaged over that order's domains", "program": "dft", "known_error": "In our tests of HSE06 on 15 magnetic insulators, beside four in which it gave no value or didn't finish, the electronic permittivity was typically 6% from the measured one, and no crystal's mean error was much over 10%, except in two compounds of Eu, whose values were 20 and 51% too high."}, "notes": ["The indices and the reflectance, at normal incidence, hold well below the gap and above the vibrations, and the polarisability is by Clausius and Mossotti's relation. A single permittivity is a mean over directions, and the single index and the reflectance follow from the mean electronic permittivity. The principal indices are listed lowest first, and the birefringence is their spread.", "Tensors have x along a and y in the plane of a and b, and a Born tensor is that of the atom at its site's listed position, with a row for each direction of the field. An element's sites are numbered in the structure's order.", "The structure's stability wasn't tested in HSE06.", "The remaining notes are on the crystal's structure and ground state.", "In our tests on oxides, the gap in r²SCAN with a U missed measured ones by 0.5 eV on average, and was about as often too wide as too narrow.", "r²SCAN+U can choose the wrong magnetic order, or give one to a crystal that really has none."], "structure": {"cell": {"a": 7.109, "b": 5.403, "c": 7.184, "beta": 91.5}, "sites": [["Sr", "1a", 0, 0, 0], ["Fe", "1c", 0, 0, 0.5], ["Fe", "1e", 0.5, 0.5, 0], ["Se", "2m", 0.4114, 0, 0.7789], ["Se", "2n", 0.2066, 0.5, 0.3909], ["O", "2m", 0.269, 0, 0.5873], ["O", "2n", 0.3942, 0.5, 0.254], ["O", "4o", 0.0727, 0.2567, 0.3063], ["O", "4o", 0.3173, 0.234, 0.9103]], "relaxed_in": "r²SCAN+U (U = 2.5 eV on Fe)", "starting_structure": "a calculated one from the Materials Project"}, "values": {"electronic_permittivity": 3.59, "refractive_index": 1.89, "principal_refractive_indices": [1.846, 1.866, 1.97], "birefringence": 0.124, "reflectance_below_the_gap": 0.096, "electronic_polarisability_Å3_per_formula_unit": 30.5, "electronic_permittivity_tensor": [[3.44, 0, -0.04], [0, 3.88, 0], [-0.04, 0, 3.44]], "born_charges_e": [{"site": "Sr", "mean": 2.65, "tensor": [[2.92, 0, 0.1], [0, 2.18, 0], [-0.12, 0, 2.85]]}, {"site": "Fe1", "mean": 4.14, "tensor": [[4.34, 0, -0.74], [0, 4.6, 0], [1.18, 0, 3.47]]}, {"site": "Fe2", "mean": 4.28, "tensor": [[3.44, 0, -1.16], [0, 5.01, 0], [0.52, 0, 4.38]]}, {"site": "Se1", "mean": 2.95, "tensor": [[1.88, 0, 1.27], [0, 3.33, 0], [0.29, 0, 3.64]]}, {"site": "Se2", "mean": 3.1, "tensor": [[3.61, 0, -0.45], [0, 3.89, 0], [-1.32, 0, 1.82]]}, {"site": "O1", "mean": -2.01, "tensor": [[-2.51, 0, -1.05], [0, -1.14, 0], [-1.77, 0, -2.39]]}, {"site": "O2", "mean": -2.03, "tensor": [[-2.45, 0, 1.86], [0, -1.22, 0], [1.2, 0, -2.41]]}, {"site": "O3", "mean": -1.93, "tensor": [[-1.57, -0.93, -0.1], [-1.13, -2.84, -0.3], [0.28, 0.32, -1.38]]}, {"site": "O4", "mean": -1.84, "tensor": [[-1.36, -0.53, -0.27], [-0.01, -2.54, -0.96], [0.12, -0.78, -1.62]]}]}, "ground_state": {"method": "r²SCAN+U", "program": "dft", "energy_above_hull_meV_per_atom": 5, "magnetic_order": "antiferromagnetic"}, "run_times": {"this_property": ["HSE06 single point (38 atoms, 8 k-points, spin-polarised): 1.7 min on 16 vCPUs (Intel Xeon).", "HSE06 DFPT permittivity and Born charges with their ground state (38 atoms, 8 k-points, further k-points of its own for the field's response, spin-polarised): 15 min on 32 vCPUs (Intel Xeon).", "Together these used 8.6 vCPU-hours."]}}